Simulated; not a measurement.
{"formula": "Na2Si2S5", "space_group": "Cmcm", "property": "orbital make-up of the electronic states", "method": {"name": "r²SCAN, with Löwdin's projections of the states", "program": "our DFT code", "known_error": "In our tests on 61 crystals, our DFT code and VASP agreed within 0.05 eV on a centre and 1 point on a share nine times in ten, but another choice of orbitals often changes a share by 10 to 60% of itself, and typically moves a centre by 0.1 eV, or by 0.3 for an early metal's d and 0.7 for a metal's p."}, "notes": ["Our DFT code projects the states on free atoms' orbitals, made orthogonal by Löwdin's method, and our own script averages over energy, so counts and shares are approximate.", "A shell's centre is the mean energy of the middle 80% of its filled states, over all its element's atoms, and its marks are the means around their 10% and 90% points. Its count includes its share of the bonds, so a formally empty shell has one too.", "Energies are from the valence-band top, and states are counted down to −17 eV. A shell may have gaps between its marks, so its centre is a mean and needn't be a level. Weight in a distant band can pull a mark far out, and the centre too.", "The shares of the highest filled and the lowest empty state are means over any states that are degenerate with them. Those within 0.3 eV can differ, since a flatter band nearby can outweigh that state.", "The remaining notes are on the crystal's structure and ground state.", "The gap in r²SCAN is typically 20 to 30% too narrow, by our tests."], "caution": "Some of these results are doubtful; see the notes after them.", "structure": {"cell": {"a": 12.756, "b": 12.696, "c": 10.43}, "sites": [["Na", "8e", 0.1515, 0, 0], ["Na", "8g", 0.1616, 0.2554, 0.25], ["Si", "8f", 0, 0.2534, 0.5842], ["Si", "8g", 0.1352, 0.5519, 0.25], ["S", "4c", 0, 0.4526, 0.25], ["S", "4c", 0, 0.8453, 0.25], ["S", "8f", 0, 0.1593, 0.0768], ["S", "8g", 0.2331, 0.9599, 0.25], ["S", "16h", 0.1396, 0.3494, 0.5819]], "relaxed_in": "r²SCAN", "starting_structure": "a measured one from the Crystallography Open Database"}, "values": {"filled_shells": {"Si 3p": {"electrons_per_atom": 2.2, "centre_eV": null, "lower_mark_eV": null, "upper_mark_eV": -1.9}, "S 3p": {"electrons_per_atom": 4.8, "centre_eV": -1.8, "lower_mark_eV": -5.2, "upper_mark_eV": -0.3}}, "shares_within_0.3_eV_of_the_valence_band_top_percent": {"S 3p": 95, "Si 3p": 1, "the rest": 3}, "shares_within_0.3_eV_of_the_conduction_band_bottom_percent": {"Si 3p": 30, "S 3p": 29, "the rest": 41}, "shares_of_the_highest_filled_state_percent": {"S 3p": 97, "the rest": 2}, "shares_of_the_lowest_empty_state_percent": {"Si 3p": 37, "S 3p": 28, "the rest": 35}}, "ground_state": {"method": "r²SCAN", "program": "our DFT code", "energy_above_hull_meV_per_atom": 0, "magnetic_order": "none"}, "notes_on_the_results": {"notes": ["Part of Si 3p lies far down, among the s bands, which pull its lower mark down to −12.7 eV, and can pull its centre too, which comes out at −6.25 eV, so neither is given as a value.", "The rest of the states lies in shells that aren't named, such as most elements' outer s, or in no orbital, as between the atoms. At the conduction-band bottom it is so large that the named shells are a poor description. Most metals' empty p shells aren't projected on, so their neighbours' counts and shares take in part of that weight."]}, "run_times": {"this_property": ["Our DFT code, r²SCAN single point with density of states (36 atoms, 3×3×3 k-mesh, 294-point k-mesh for the density of states): 58 s on 16 vCPUs (AMD EPYC)."]}}